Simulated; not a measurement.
{"formula": "MgZn3Al12", "space_group": "P4/mmm", "property": "orbital make-up of the electronic states", "method": {"name": "r²SCAN, with Löwdin's projections of the states", "program": "our DFT code", "known_error": "In our tests on 61 crystals, our DFT code and VASP agreed within 0.05 eV on a centre and 1 point on a share nine times in ten, but another choice of orbitals often changes a share by 10 to 60% of itself, and typically moves a centre by 0.1 eV, or by 0.3 for an early metal's d and 0.7 for a metal's p."}, "notes": ["Our DFT code projects the states on free atoms' orbitals, made orthogonal by Löwdin's method, and our own script averages over energy, so counts and shares are approximate.", "A shell's centre is the mean energy of the middle 80% of its filled states, over all its element's atoms, and its marks are the means around their 10% and 90% points. Its count includes its share of the bonds, so a formally empty shell has one too.", "In our tests against measurement (in arXiv:1505.05245 and arXiv:2007.11150), r²SCAN put the d states of Zn and Cd 1.6 to 3.2 eV too high.", "Energies are from the Fermi level, and states are counted down to −17 eV. A shell may have gaps between its marks, so its centre is a mean and needn't be a level. Weight in a distant band can pull a mark far out, and the centre too.", "Densities of states are of both spins, and are converged to about 5%, except beside narrow peaks and in dips. Those at the Fermi level are averaged over about 0.1 eV, so beside a steep edge they take in its tail."], "caution": "Some of these results are doubtful; see the notes after them.", "structure": {"cell": {"a": 4.004, "c": 16.051}, "sites": [["Mg", "1a", 0, 0, 0], ["Zn", "1b", 0, 0, 0.5], ["Zn", "2g", 0, 0, 0.2532], ["Al", "1c", 0.5, 0.5, 0], ["Al", "1d", 0.5, 0.5, 0.5], ["Al", "2h", 0.5, 0.5, 0.2534], ["Al", "4i", 0, 0.5, 0.1299], ["Al", "4i", 0, 0.5, 0.3768]], "relaxed_in": "r²SCAN", "starting_structure": "a calculated one from the Alexandria database"}, "values": {"filled_shells": {"Zn 3d": {"electrons_per_atom": 9.9, "centre_eV": -7.92, "lower_mark_eV": -8.2, "upper_mark_eV": -7.5}, "Al 3p": {"electrons_per_atom": 2.3, "centre_eV": -4.36, "lower_mark_eV": -8.8, "upper_mark_eV": -0.9}}, "states_at_the_fermi_level_per_eV_per_atom": 0.38, "mean_states_per_eV_per_atom_in_ranges_from_the_fermi_level": {"−1.5 to 0 eV": 0.34, "−0.3 to 0 eV": 0.37, "0 to 0.3 eV": 0.36, "0 to 1.5 eV": 0.37}, "shares_at_the_fermi_level_percent": {"Al 3p": 57, "Zn 3d": 1, "the rest": 42}, "states_at_the_fermi_level_per_eV_per_atom_of_its_element": {"Zn 3d": 0.02, "Al 3p": 0.29}}, "ground_state": {"method": "r²SCAN", "program": "our DFT code", "energy_above_hull_meV_per_atom": 71, "magnetic_order": "none"}, "notes_on_the_results": {"notes": ["Within 1.5 eV of the Fermi level the density of states, per eV and atom and averaged over about 0.1 eV, is highest (0.41) at +1.15 eV. Within 1.5 eV of the Fermi level it is lowest (0.31) at −1.15 eV.", "The rest of the states lies in shells that aren't named, such as most elements' outer s, or in no orbital, as between the atoms. At the Fermi level it is so large that the named shells are a poor description. Most metals' empty p shells aren't projected on, so their neighbours' counts and shares take in part of that weight."]}, "run_times": {"this_property": ["Our DFT code, r²SCAN single point with density of states (16 atoms, 243 k-points, 1,024-point k-mesh for the density of states): 10 s on 16 vCPUs (AMD EPYC)."]}}